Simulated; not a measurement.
{"formula": "La2ZnPdO6", "space_group": "P2_1/c", "property": "lattice thermal conductivity", "of": {"temperature_K": 600}, "method": {"name": "the phonons' Boltzmann equation with three-phonon, four-phonon and isotope scattering, and wave-like tunnelling between branches, on forces from r²SCAN", "program": "The DFT code, phono3py 4.13 and FourPhonon 1.3, with our own scripts for the force constants", "known_error": "In our test of r²SCAN near 300 K on 7 crystals with such strongly damped phonons, it was typically a factor of 1.4 from the measured value, and mostly too low."}, "notes": ["The crystal is taken as perfectly ordered, and any mixing of its elements on one kind of site, as in a solid solution, would usually lower the conductivity, and greatly if their masses differ widely.", "The conductivity is a mean over directions, for the perfect lattice as it is at 0 K, whether or not that survives to this temperature.", "The force constants were fitted to the forces in 70 randomly displaced supercells, with Born charges found by perturbation theory with r²SCAN.", "The strongest bonds set the cubic forces' share, which says little of a loosely held atom.", "The carriers' medians are weighted by the heat that each mode carries, and that of the free path needn't be the product of the other two. These medians follow whichever modes still carry the heat, so more scattering can raise them.", "Branches are counted from the lowest at each wavevector.", "The phonons' mesh has 315 wavevectors, and a listed mode's share of the heat is that of all its equivalent wavevectors together. The modes nearest Γ also stand for the longer waves that the mesh misses, so their shares, and those of the lowest frequencies, depend on the mesh.", "Tunnelling between branches is in the conductivity, and is left out of the shares of the heat and of the medians.", "Wavevectors q are in the reciprocal axes of the conventional cell.", "The remaining notes are on the crystal's structure and ground state.", "The gap of an oxide of Zn, Cd, In or tetravalent Sn in r²SCAN is often half the real one."], "caution": "Some of these results are doubtful; see the notes after them.", "values": {"conductivity_W_per_m_K": 2.2, "conductivity_by_axis_W_per_m_K": {"a": 2.3, "b": 1.9, "c": 2.4}, "principal_conductivities_W_per_m_K": [1.9, 2.2, 2.4], "isotopically_pure_conductivity_W_per_m_K": 2.2, "conductivity_in_100_nm_grains_W_per_m_K": 1.8, "conductivity_by_axis_within_one_100_nm_grain_W_per_m_K": {"a": 1.9, "b": 1.7, "c": 1.9}, "frequency_below_which_heat_is_carried_in_100_nm_grains_cm-1": {"50%": 63, "90%": 226}, "percent_of_heat_by_the_lowest_three_branches_in_100_nm_grains": 67, "lattice_thermal_diffusivity_mm2_per_s": 0.69, "isochoric_heat_capacity_MJ_per_m3_K": 3.14, "heat_carriers": {"median_free_path_nm": 16, "median_speed_km_per_s": 2.7, "median_lifetime_ps": 5.0, "percent_of_heat_capacity_that_carries_half_the_heat": 0.45}, "frequency_below_which_heat_is_carried_cm-1": {"50%": 51, "90%": 189}, "percent_of_heat_by_frequency_cm-1": {"0 to 50": 49, "50 to 100": 32, "100 to 150": 5, "150 to 200": 5, "200 to 250": 2, "250 to 300": 1, "300 to 350": 1, "350 to 400": 1, "over 400": 4}, "percent_of_heat_by_branch": {"1": 22, "2": 25, "3": 27, "4": 2, "5": 3, "6": 1, "7 to 60": 20}, "modes_that_carry_the_most_heat": [{"branch": 3, "at": "q = (1/9, 0, −1/5)", "equivalent_wavevectors": 2, "frequency_cm-1": 45, "speed_km_per_s": 5.7, "lifetime_ps": 16, "percent_of_heat": 5.9}, {"branch": 3, "at": "q = (1/9, 0, 0)", "equivalent_wavevectors": 2, "frequency_cm-1": 47, "speed_km_per_s": 5.6, "lifetime_ps": 14, "percent_of_heat": 5.2}, {"branch": 3, "at": "q = (0, 0, 1/5)", "equivalent_wavevectors": 2, "frequency_cm-1": 49, "speed_km_per_s": 5.6, "lifetime_ps": 7.9, "percent_of_heat": 3.0}, {"branch": 3, "at": "q = (1/9, 1/7, −1/5)", "equivalent_wavevectors": 4, "frequency_cm-1": 64, "speed_km_per_s": 5.1, "lifetime_ps": 5.3, "percent_of_heat": 2.9}, {"branch": 3, "at": "q = (0, 1/7, 1/5)", "equivalent_wavevectors": 4, "frequency_cm-1": 65, "speed_km_per_s": 4.6, "lifetime_ps": 5.5, "percent_of_heat": 2.5}, {"branch": 3, "at": "q = (1/9, 1/7, 0)", "equivalent_wavevectors": 4, "frequency_cm-1": 64, "speed_km_per_s": 5.0, "lifetime_ps": 4.6, "percent_of_heat": 2.5}, {"branch": 2, "at": "q = (0, 0, 1/5)", "equivalent_wavevectors": 2, "frequency_cm-1": 27, "speed_km_per_s": 3.1, "lifetime_ps": 21, "percent_of_heat": 2.4}, {"branch": 3, "at": "q = (0, 1/7, 0)", "equivalent_wavevectors": 2, "frequency_cm-1": 41, "speed_km_per_s": 4.5, "lifetime_ps": 8.0, "percent_of_heat": 2.2}], "heat_capacity_weighted_anharmonic_linewidth_percent_of_frequency": 6.2, "cubic_forces_at_classical_thermal_displacements_percent_of_harmonic": 23, "four_phonon_percent_of_heat_carrying_phonons_scattering": 11, "tunnelling_percent_of_conductivity": 27}, "structure": {"cell": {"a": 5.583, "b": 5.652, "c": 9.673, "beta": 125.22}, "sites": [["La", "4e", 0.2594, 0.0451, 0.7496], ["Zn", "2a", 0, 0, 0], ["Pd", "2d", 0.5, 0, 0.5], ["O", "4e", 0.169, 0.0186, 0.253], ["O", "4e", 0.2573, 0.7064, 0.0448], ["O", "4e", 0.3409, 0.213, 0.0456]], "relaxed_in": "r²SCAN", "starting_structure": "a calculated one from the Alexandria database"}, "ground_state": {"method": "r²SCAN", "program": "dft", "energy_above_hull_meV_per_atom": 0, "magnetic_order": "none"}, "notes_on_the_results": {"notes": ["The direction of the lowest principal value lies along b.", "The conductivity would be 9% higher without four-phonon scattering, and unchanged in the relaxation-time approximation.", "Our own correction for the longest sound waves, which phono3py's mesh samples poorly, gives 13% of the conductivity.", "The grains' walls are taken to scatter every phonon. The conductivity in grains includes 0.60 W/(m K) of tunnelling, which was calculated again with the walls' scattering added to the modes' widths. The values by axis within one grain include tunnelling.", "Tunnelling isn't calculated again for the mean values without four-phonon scattering and with one isotope of each element, but is held at 0.59 W/(m K).", "By the fitted force constants, the lowest optical mode at Γ is 80 cm⁻¹, with 87% of its kinetic energy on La; and the lowest mode of the waves that double the cell, at q = (0, 0, 1/2), is 59 cm⁻¹, moving the atoms mostly along a, with 63% of its kinetic energy on La, 13% on O, 13% on Pd and 10% on Zn. A mode can be low because its atoms are heavy, so these shares needn't show which atom is held most loosely.", "At 600 K its phonons are strongly damped. Heat then also shifts their frequencies, which is left out, and can change the value by a third or more.", "A separate calculation of its harmonic spectrum, by frozen waves, found no imaginary mode at its own wavevectors."]}, "run_times": {"this_property": ["Drawing of randomly displaced supercells: 3 s on 4 vCPUs (AMD EPYC).", "r²SCAN single point, 74 runs: from 8 s (60 atoms, 6 k-points) to 40 s (100 atoms, 12 k-points) on 16 vCPUs, summing to 24 min.", "r²SCAN DFPT permittivity and Born charges with their ground state (20 atoms, 75 k-points, further k-points of its own for the field's response): 30 s on 16 vCPUs (AMD EPYC).", "phono3py and FourPhonon, phonon Boltzmann transport with three-phonon scattering and randomly sampled four-phonon processes, after a fit of force constants to given forces (20 atoms, 315 three-phonon q-points): 6.2 min on 16 vCPUs (AMD EPYC).", "Together these used 8.1 vCPU-hours."]}}